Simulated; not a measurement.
{"formula": "Mg6Pd2Au", "space_group": "P4_2/mnm", "property": "relaxed structure and formation energy", "method": {"name": "r²SCAN", "program": "dft", "known_error": "On alloys and other crystals with few anions or none in our tests, it missed measured formation enthalpies by 0.05 eV per atom and volumes by 1.5% on average. Its competing phases and elements may have used any of our builds. Put on one zero, their energies agreed within 0.13 meV per atom in nine of ten, but about one magnetic run in fifty ended in another state."}, "notes": ["A learned potential took the relaxation's first steps, and DFT finished it. No distortion of lower symmetry was looked for, except any that an order of spins or orbitals brings, so the crystal may be unstable against one.", "The values with spin–orbit coupling rest on a further run, with no atom moved. All the others leave it out.", "The hull is built from a list of measured and predicted phases of these elements, in the same method. Most of those were relaxed by a learned potential and then loosely by DFT, which in a few left the potential's cell as it was.", "In our tests the cohesive energies of 22 transition metals missed by 0.4 eV per atom on average, and a compound carries its elements' errors in proportion.", "The states at the Fermi level are averaged over about 0.1 eV.", "A label such as Mg1 counts that element's sites, in the structure's order.", "The formation energy is relative to hcp Mg, fcc Pd (ferromagnetic in r²SCAN, unlike the real metal; the moments lower that metal by about 10 meV per Pd atom) and fcc Au.", "Our list of phases has no other structure of this formula, so none was compared."], "structure": {"cell": {"a": 8.57, "c": 4.42}, "sites": [["Mg", "4f", 0.3698, 0.3698, 0], ["Mg", "8i", 0.026, 0.3157, 0], ["Pd", "4g", 0.3016, 0.6984, 0], ["Au", "2a", 0, 0, 0]], "relaxed_in": "r²SCAN", "before_relaxation": {"source": "a calculated one from the Alexandria database", "space_group": "P4_2/mnm", "cell": {"a": 8.65, "c": 4.427}, "sites": [["Mg", "4f", 0.3685, 0.3685, 0], ["Mg", "8i", 0.025, 0.3167, 0], ["Pd", "4g", 0.3017, 0.6983, 0], ["Au", "2a", 0, 0, 0]]}}, "values": {"formation_energy_eV_per_atom": -0.482, "energy_above_hull_meV_per_atom": 46, "cohesive_energy_eV_per_atom": 2.91, "band_gap_eV": 0.0, "states_at_fermi_level_per_eV_per_atom": 0.28, "unenhanced_sommerfeld_coefficient_mJ_per_K2_per_mol_of_atoms": 0.66, "density_g_per_cm3": 5.69, "volume_Å3_per_atom": 18.03, "magnetic_order": "none", "formation_energy_with_spin_orbit_eV_per_atom": -0.485, "band_gap_with_spin_orbit_eV": 0.0, "states_at_fermi_level_with_spin_orbit_per_eV_per_atom": 0.28, "dimensions_of_bonding": 3, "is_polar": false, "nearest_neighbours_Å": {"Mg–Au": 2.71, "Mg–Pd": 2.81}, "neighbours": {"Mg1": "2 Au at 2.72 Å, 4 Pd (2 at 2.88 and 2 at 3.03 Å) and 7 Mg (2 at 2.98, 4 at 3.03 and 1 at 3.16 Å)", "Mg2": "1 Au at 2.71 Å, 3 Pd (1 at 2.81 and 2 at 2.84 Å) and 8 Mg at 2.98 to 3.19 Å", "Pd": "10 Mg at 2.81 to 3.03 Å and 2 Au at 3.27 Å", "Au": "8 Mg (4 at 2.71 and 4 at 2.72 Å) and 4 Pd at 3.27 Å"}, "lowest_mixture_of_other_formulas": [{"formula": "Mg3Au", "space_group": "P6_3cm", "share_of_atoms": 0.444, "formation_energy_eV_per_atom": -0.434, "structure_is_from": "the Materials Project"}, {"formula": "Mg2Pd", "space_group": "Fd-3m", "share_of_atoms": 0.333, "formation_energy_eV_per_atom": -0.528, "structure_is_from": "the Materials Project"}, {"formula": "MgPd", "space_group": "Pm-3m", "share_of_atoms": 0.222, "formation_energy_eV_per_atom": -0.717, "structure_is_from": "the Materials Project"}], "energy_above_that_mixture_meV_per_atom": 46}, "notes_on_the_results": {"notes": ["No lower state came from starting with parallel spins."]}, "run_times": {"relaxation_and_ground_state": ["The learned potential PET-MAD, first guess at the structure, which DFT may not use (18 atoms): 14 s on 4 vCPUs (AMD EPYC).", "r²SCAN single point, 5 runs (18 atoms): from 10 s (45 k-points, spin-polarised) to 35 s (256 k-points) on 4 vCPUs (AMD EPYC), summing to 1.8 min.", "r²SCAN relaxation, 2 runs (18 atoms): 10 s (108 k-points, 5 steps) and 11 s (256 k-points, 4 steps) on 16 vCPUs.", "r²SCAN single point with band energies (18 atoms, 160 k-points, bands at 93 k-points): 11 s on 16 vCPUs (AMD EPYC).", "r²SCAN single point with density of states (18 atoms, 64 k-points, 512-point k-mesh for the density of states): 11 s on 16 vCPUs (AMD EPYC).", "r²SCAN+SOC single point with density of states (18 atoms, 64 k-points, 512-point k-mesh for the density of states): 53 s on 16 vCPUs (Intel Xeon).", "Together these used 34 vCPU-minutes."]}}